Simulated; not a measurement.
{"formula": "BaY6Si3B6O24F2", "space_group": "P3m1", "property": "lattice thermal conductivity", "of": {"temperature_K": 300}, "method": {"name": "the phonons' Boltzmann equation with three-phonon, four-phonon and isotope scattering, and wave-like tunnelling between branches, on forces from r²SCAN", "program": "The DFT code, phono3py 4.13 and FourPhonon 1.3, with our own scripts for the force constants", "known_error": "Our test against measurement left out runs that failed such a check."}, "notes": ["The crystal is taken as perfectly ordered, and any mixing of its elements on one kind of site, as in a solid solution, would usually lower the conductivity, and greatly if their masses differ widely.", "An element's sites are numbered in the order in which the structure lists them.", "Wavevectors q are in the reciprocal axes of the conventional cell.", "The remaining notes are on the crystal's structure and ground state.", "The gap in r²SCAN is typically 20 to 30% too narrow, by our tests."], "caution": "Some of these results are doubtful; see the notes after them.", "values": {"conductivity_W_per_m_K": null}, "structure": {"cell": {"a": 10.644, "c": 4.687}, "sites": [["Ba", "1a", 0, 0, -0.0074], ["Y", "3d", 0.2151, 0.7849, 0.0511], ["Y", "3d", 0.7842, 0.2158, 0.0038], ["Si", "3d", 0.4927, 0.5073, 0.6022], ["B", "6e", 0.2505, 0.0002, 0.5223], ["O", "3d", 0.1105, 0.8895, 0.4007], ["O", "3d", 0.4262, 0.5738, 0.8221], ["O", "3d", 0.5694, 0.4306, 0.7713], ["O", "3d", 0.856, 0.144, 0.4076], ["O", "6e", 0.002, 0.263, 0.8243], ["O", "6e", 0.0261, 0.3922, 0.3806], ["F", "1b", "1/3", "2/3", 0.2585], ["F", "1c", "2/3", "1/3", 0.2064]], "relaxed_in": "r²SCAN", "starting_structure": "a calculated one from the Materials Project"}, "ground_state": {"method": "r²SCAN", "program": "dft", "energy_above_hull_meV_per_atom": 0, "magnetic_order": "none"}, "notes_on_the_results": {"notes": ["The conductivity isn't settled, since the mesh of phonons is too coarse for it.", "The solution itself came to 4.80 W/(m K), as a mean over directions. That and the figures below may be far off, and count as no values. The force constants were fitted to the forces in 48 randomly displaced supercells, with Born charges found by perturbation theory with r²SCAN.", "By direction, the solution came to 4.43 W/(m K) in the plane of a and b, and 5.53 along c.", "The heat capacity is 2.40 MJ/(m³ K). In displacements as large as classical thermal motion's, the cubic forces are 12% of the harmonic ones. The strongest bonds set that figure, which says little of a loosely held atom. Over all the modes, most of which carry little heat, the phonons' widths are on average 1.3% of their frequencies. Four-phonon collisions make 5% of the scattering of those that carry the heat.", "Half of the heat is carried by phonons below 57 cm⁻¹, and nine tenths below 131, in a spectrum that reaches 1239. Half is carried by free paths of over 62 nm, in modes that hold 0.46% of the heat capacity. Half is carried by phonons that are faster than 3.6 km/s, and half by those that live longer than 17 ps. These medians follow whichever modes still carry the heat, so more scattering can raise them.", "By frequency, 14% of the heat is carried below 50 cm⁻¹, and from there, in steps of 25 cm⁻¹, the shares are 56, 13, 6, 3, 1, 1, 1 and 1%, with 4% above 250. By branch, counted from the lowest at each wavevector, the first 6 carry 32, 30, 12, 2, 6 and 2%, and the other 120 together 17%.", "These are the 8 modes with the largest shares of the heat on this mesh of 81 wavevectors, each with its number of equivalent wavevectors, its frequency, speed and lifetime, and their joint share: branch 3 at q = (0, 0, 1/9), ×2, 54 cm⁻¹, 6.4 km/s, 41 ps, 11.1%; branch 2 at q = (1/3, 0, 0), ×6, 54 cm⁻¹, 4.2 km/s, 17 ps, 10.2%; branch 1 at q = (1/3, 0, 1/9), ×6, 58 cm⁻¹, 3.7 km/s, 22 ps, 8.2%; branch 1 at q = (0, 1/3, 1/9), ×6, 56 cm⁻¹, 3.9 km/s, 21 ps, 8.2%; branch 1 at q = (1/3, 0, 0), ×6, 41 cm⁻¹, 3.1 km/s, 24 ps, 7.8%; branch 2 at q = (0, 1/3, 1/9), ×6, 57 cm⁻¹, 3.8 km/s, 16 ps, 6.2%; branch 2 at q = (1/3, 0, 1/9), ×6, 61 cm⁻¹, 3.9 km/s, 16 ps, 6.1%; branch 5 at q = (1/3, 0, 0), ×6, 89 cm⁻¹, 3.9 km/s, 8.3 ps, 4.3%. The modes nearest Γ also stand for the longer waves that the mesh misses, so their shares, and those of the lowest frequencies, depend on the mesh.", "It would be 5% higher without four-phonon scattering, the same with one isotope of each element, and the same by relaxation times. Tunnelling between modes gives 13% of it, or 0.61 W/(m K), which is left out of the shares of the heat above. Our own correction for the longest sound waves, which phono3py's mesh samples poorly, gives 21% of the conductivity. In grains of 100 nm, whose walls scatter every phonon, it is 3.11 W/(m K), or 65% as much. Of the heat in those grains, tunnelling aside, half is carried below 66 cm⁻¹ and nine tenths below 210, and the lowest three branches carry 61%. With the bulk crystal's tunnelling, the conductivity within such a grain is 3.09 W/(m K) along a, 3.09 along b and 3.16 along c. Tunnelling isn't calculated again for the mean values without four-phonon scattering, with one isotope of each element and in grains, but is held at 0.61 W/(m K).", "By the fitted force constants, the lowest optical mode at Γ is 84 cm⁻¹, moving the atoms mostly along c, with 83% of its kinetic energy on Ba; and the lowest mode of the waves that double the cell, at M, is 54 cm⁻¹, moving the atoms mostly along c, with 39% of its kinetic energy on Y (24% on Y1 and 16% on Y2), 32% on O (10% on O6) and 14% on Ba.", "A separate calculation of its harmonic spectrum, by frozen waves, found no imaginary mode at its own wavevectors."]}, "run_times": {"this_property": ["Drawing of randomly displaced supercells: 4 s on 4 vCPUs (Intel Xeon).", "r²SCAN single point, 52 runs: from 13 s (126 atoms, 3 k-points) to 59 s (210 atoms, 4 k-points) on 16 vCPUs (AMD EPYC), summing to 26 min.", "r²SCAN DFPT permittivity and Born charges with their ground state (42 atoms, 36 k-points, further k-points of its own for the field's response): 33 s on 16 vCPUs (AMD EPYC).", "phono3py and FourPhonon, phonon Boltzmann transport with three-phonon scattering and randomly sampled four-phonon processes, after a fit of force constants to given forces (42 atoms, 81 three-phonon q-points): 10 min on 16 vCPUs (AMD EPYC).", "Together these used 9.8 vCPU-hours."]}}